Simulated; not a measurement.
{"formula": "Sc2O3", "space_group": "Ia-3", "property": "self-trapping of a carrier as a small polaron", "of": {"carrier": "electron"}, "method": {"name": "r²SCAN supercell at one k-point, searched from several distortions in PBEsol, with the carrier's self-interaction avoided by taking its energy from an orbital of the distorted, neutral cell and its forces from a run with a twentieth of it, and corrected for the cell's size", "program": "VASP 6.6.1, with our DFT code for the permittivities, and pydefect 0.10.1 for the correction", "known_error": "In 34 cases in oxides and halides, of which only three were free holes, it agreed with measurement on whether a carrier traps itself."}, "notes": ["The remaining notes are on the crystal's structure and ground state.", "The gap in r²SCAN is typically 20 to 30% too narrow, by our tests."], "caution": "Some of these results are doubtful; see the notes after them.", "structure": {"cell": {"a": 9.836}, "sites": [["Sc", "8a", 0, 0, 0], ["Sc", "24d", 0.2859, 0, 0.25], ["O", "48e", 0.0955, 0.1415, 0.6312]], "relaxed_in": "r²SCAN", "starting_structure": "a measured one from the Crystallography Open Database"}, "values": {"trapping_energy_eV": null}, "ground_state": {"method": "r²SCAN", "program": "our DFT code", "energy_above_hull_meV_per_atom": 0, "magnetic_order": "none"}, "notes_on_the_results": {"notes": ["The supercell has 80 atoms, and its images lie 9.8 Å apart. In that cell, at one mean-value k-point, away from Γ, VASP relaxed three starting distortions with PBEsol, and then with r²SCAN the two lowest that stayed localised. In r²SCAN, at that k-point, the undistorted cell's lowest empty orbital is 95% on Sc, counting only what lies within spheres about the atoms, which would miss much of it if it is s-like. The electron's level is the energy of the lowest empty orbital of the distorted, neutral cell.", "The numbers below aren't settled, and the electron may not be trapped at all, since it is spread over many atoms, and bound only by the correction for the cell's size.", "The electron may trap itself, but gains only 0.11 eV over a free one at the conduction-band bottom, which is within this method's error. Its level lies 1.12 eV below that edge, and the distortion costs 1.01 eV of that. But little of this electron lies on any one atom. Beside defects, such electrons came out up to 1 eV deeper than in HSE06, so it may really be free.", "20% of its orbital is on one Sc, with 52% in all on three more Sc nearby. The first Sc's 6 bonds to O, of 2.08 to 2.16 Å, change by between −0.01 and +0.12 Å.", "These energies already include pydefect's correction for the cell's small size, mostly for the ions' polarisation beyond it. It lowers the electron's energy by 0.33 eV and deepens its level by 0.65 eV, but those parts depend on the supercell, and only the totals belong to the crystal. The correction uses a high-frequency permittivity of 4.3, and a static permittivity of 15.6.", "Other starting structures left the electron on a single Sc of another site (one with 6 O neighbours), 0.08 eV higher (too little to tell which is truly lower).", "Hopping barrier: not settled, since at a hop's midpoint the carrier spreads too far for this cell to show whether it is still bound.", "The remaining notes are on the crystal's structure and ground state.", "Only estimates put some other structures of this formula higher, so one may still be lower. They rest partly on a stored DFT result in ABINIT's r²SCAN, shifted by a fit to the scale of our DFT code's r²SCAN, and partly on a structure that a learned potential relaxed, and DFT didn't."]}, "run_times": {"this_property": ["Our DFT code, r²SCAN single point (40 atoms, 3×3×3 k-mesh): 9 s on 4 vCPUs (AMD EPYC).", "Our DFT code, r²SCAN DFPT Γ-point phonons, permittivity and Born charges with their ground state (40 atoms, 3×3×3 k-mesh, further k-points of its own for the field's response): 77 s on 16 vCPUs (AMD EPYC).", "pydefect, finite-size charge corrections, 6 runs: 3 to 7 s each on 4 vCPUs (AMD EPYC), summing to 27 s."]}}